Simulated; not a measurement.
{"formula": "Na2S3", "space_group": "C2/c", "property": "effective masses", "method": {"name": "r²SCAN without spin–orbit coupling or phonons, as the bare bands' conductivity masses, averaged over each edge's carriers at 300 K", "program": "The DFT code and BoltzTraP2 26.3.1", "known_error": "In our tests against HSE06 with spin–orbit coupling, r²SCAN's mean masses were 8% off for the electrons of 12 semiconductors and 13% off for the holes of nine, which were mostly too light."}, "notes": ["A carrier's mass is the harmonic mean over directions.", "The distance to the next band is the least at one k-point, among the states within 0.1 eV of the edge.", "Coordinates of k are in the reciprocal axes of the conventional cell.", "The remaining notes are on the crystal's structure and ground state.", "The gap in r²SCAN is typically 20 to 30% too narrow, by our tests."], "caution": "Some of these results are doubtful; see the notes after them.", "structure": {"cell": {"a": 10.859, "b": 4.175, "c": 9.75, "beta": 101.06}, "sites": [["Na", "8f", 0.1317, 0.1593, 0.1072], ["S", "4e", 0, 0.674, 0.25], ["S", "8f", 0.1274, 0.383, 0.3843]], "relaxed_in": "r²SCAN", "starting_structure": "a calculated one from the Open Quantum Materials Database"}, "values": {"electron_mass_mₑ": 0.99, "electron_masses_by_direction_mₑ": {"along [101]": 0.37, "along b": 3.4, "at 6° from [10−1]": 23}, "electron_density_of_states_mass_mₑ": 4.8, "effective_density_of_conduction_states_at_300_K_per_cm3": 2.6e+20, "conduction_bottom_at": "near k = (1, 0.13, 0)", "distance_to_the_next_conduction_band_eV": 0.62, "hole_mass_mₑ": 1.3, "hole_masses_by_direction_mₑ": {"at 13° from the normal to the ab plane": 0.63, "along b": 1.8, "at 13° from a": 6.0}, "hole_density_of_states_mass_mₑ": 2.0, "effective_density_of_valence_states_at_300_K_per_cm3": 7.1e+19, "valence_top_at": "Γ", "distance_to_the_next_valence_band_eV": 0.62}, "ground_state": {"method": "r²SCAN", "program": "dft", "energy_above_hull_meV_per_atom": 7, "magnetic_order": "none"}, "notes_on_the_results": {"notes": ["The conduction band comes within 0.02 eV of its bottom at Γ too.", "HSE06 puts a band edge in another valley, so the masses may differ from these.", "The remaining notes are on the crystal's structure and ground state.", "An estimate puts this formula's other structure higher. It rests on a stored DFT result in the DFT code's r²SCAN+rVV10, shifted by a fit to the scale of the DFT code's r²SCAN. Only the shift depends on a structure that a learned potential relaxed."]}, "run_times": {"this_property": ["r²SCAN single point with band energies, 2 runs (10 atoms, 48 k-points): 5 s (bands at 1 k-point) and 7 s (bands at 69 k-points) on 4 vCPUs (AMD EPYC).", "r²SCAN single point with band energies, 4 runs (10 atoms, 48 k-points): from 4 s (bands at 265 k-points) to 21 s (bands at 320 k-points) on 16 vCPUs, summing to 35 s.", "BoltzTraP2, band interpolation and Boltzmann transport (10 atoms, 4 bands, 593 irreducible k-points): 4 s on 4 vCPUs (Intel Xeon).", "Together these used 10 vCPU-minutes."]}}